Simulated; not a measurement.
{"material": "amorphous SiO₂/largely crystalline HfO₂ with an oxide layer of 50% Nd and 50% U, at 3.6×10¹⁴ cations/cm²", "family": "thinner and thicker dipole layers between amorphous silica and largely crystalline hafnia", "design": {"dopant": "U", "codopant": "Nd", "share": 50, "cations": 4}, "added_cations_1e14_per_cm2": {"Nd": 1.81, "U": 1.81}, "method": "Learned potentials made this structure. NEP89 quenched the two films, and PET-MAD relaxed them, and then, with every mass set to 25 u, melted the middle of the stack at 5000 K, held it at 3200 K for 4.5 ps, cooled it to 1400 K in 9 ps and then to 100 K, and relaxed it. r²SCAN in our DFT code at 500 eV (PAW, Γ point, dipole correction) then relaxed it for up to 12 steps, towards 0.12 eV/Å. Atoms tagged 0 stayed where the potentials put them, and those tagged 2 moved as one body. The undoped stacks' and crystalline oxides' values were calculated beforehand in our DFT code, with the same PAW files. A threshold shift is the vacuum step of a blank, which is the same stack with a layer of HfO₂, less this stack's. The learned potential is poor for open 4f shells, so it melted La in place of Nd, and only the DFT relaxation tells the two apart. There Nd is trivalent, with its 4f electrons held in the core, so their levels are left out of the gap. The blank's layer has as many cations as this one. What HSE06 adds to the blank is taken from a blank with eight. No cell was tested for whether bonds still join the silica to the hafnia.", "check_against_measurements": "At this dose the method failed its check. With La, Al and Y, mean shifts from the blank were 0.165 V off, where predicting no shift gives 0.166, though the three came out in the measured order. From the stack with no layer, which wasn't the check's zero, they were 0.05 V off. The measured values were interpolated or scaled from other doses, and the other elements and quantities are unchecked at this one. No measured shift was compared for Nd. No measured shift was compared for U.", "limits": "There is no silicon channel, gate metal or fixed charge, and the layer was put at the interface by hand. The potentials have no explicit long-range electrostatics. PET-MAD's energies favour large dipoles more than r²SCAN's do, so it probably exaggerates differences between layers. The slab's free faces can set its gap. The melt's height is fixed by an assumed volume for each oxide, which the added thickness mostly repeats.", "note": "This is one small glass. Its step scatters from glass to glass by 0.6 to 1.2 V, depending on the layer, so only the mean of many is a prediction. A state's shares are as our DFT code divides it among the atoms, and another division would give other shares.", "caution": "Some of these results are doubtful; see the notes after them.", "zero_of_the_shifts": "The blank only adds HfO₂ to HfO₂, which should shift nothing, yet its vacuum step lies 0.21 ± 0.05 V from that of the stack with no layer, for an unknown cause. So the zero of these shifts is unsure by about that much, and those from the blank were mostly more negative than the measured ones.", "threshold_shift_of_all_cells_V": {"mean": -0.228, "standard_error": 0.063, "cells": 125, "mean_from_the_stack_with_no_layer": -0.016}, "r2SCAN": {"vacuum_step_hafnia_less_silica_eV": -2.161, "slab_gap_eV": 1.717, "highest_filled_state_shares": {"O": 0.94, "Si": 0.02, "Hf": 0.03, "Nd": 0.0, "U": 0.0}, "lowest_empty_state_shares": {"O": 0.09, "Si": 0.0, "Hf": 0.01, "Nd": 0.0, "U": 0.9}, "threshold_shift_V": 0.171, "largest_force_left_eV_per_angstrom": 0.072, "dopants": {"Nd": {"effective_coordination_number": 6.39, "oxygen_bond_angstrom": 2.473, "share_of_its_oxygens_on_Si": 0.5, "share_of_its_oxygens_on_Hf": 0.79}, "U": {"effective_coordination_number": 4.55, "oxygen_bond_angstrom": 2.008, "share_of_its_oxygens_on_Si": 0.09, "share_of_its_oxygens_on_Hf": 0.82}}, "Si_O_Si_bridges": 40, "oxygens_on_one_Si": 16, "O_O_bonds": 0}, "structure_from_the_learned_potentials": {"cell_angstrom": [10.5, 10.5, 28.0], "elements": "O O O Si O O O Si Si Si O O O O Si O O O O O O O O O O Si Si O O O Si Si O Si O O Si O O O Si Si Si O Si O O Si O O O O O O O O Si O Si O O Si Si O Si O Si Si O Si O O O Hf O O Hf O O Hf O O O Hf O O Hf Hf Hf O O Hf Hf O O O Hf Hf O O O O O O O Hf O Hf Hf Hf O O O O O O O Hf O O Hf O O Hf O Hf O O O Hf Hf O Hf O O O O O O O O Hf Hf O Nd O O O O U O Nd O O O O U", "tags": "1001110110101101100000101001101011100010000010100111001000101100001101112212211111121222211122112122221221111212122211112211211111112121122221211111111111111", "positions_angstrom": [[6.928, 1.243, 11.726], [8.244, 7.063, 5.016], [1.873, 1.411, 6.835], [3.981, 6.076, 16.798], [4.563, 3.545, 13.03], [2.457, 6.238, 9.954], [1.326, 9.439, 7.104], [6.733, 4.648, 10.598], [9.928, 2.73, 9.416], [7.905, 9.722, 8.311], [5.888, 3.46, 9.829], [9.821, 8.393, 6.294], [3.465, 3.741, 10.438], [0.054, 0.035, 13.85], [4.308, 3.884, 6.224], [2.468, 8.077, 11.849], [2.032, 3.378, 12.606], [9.495, 9.501, 8.641], [7.973, 9.884, 5.1], [5.726, 4.216, 5.501], [7.394, 2.097, 5.368], [3.8, 10.243, 7.329], [8.557, 9.787, 11.925], [7.485, 3.846, 7.417], [7.359, 5.587, 9.393], [7.238, 3.66, 5.804], [0.405, 1.994, 6.584], [0.492, 9.548, 11.464], [7.266, 8.828, 14.061], [1.698, 5.361, 7.571], [5.749, 8.921, 13.526], [2.68, 9.256, 7.952], [7.904, 3.825, 11.456], [2.106, 9.575, 11.212], [8.764, 1.812, 10.067], [7.784, 0.582, 7.43], [1.443, 4.853, 6.04], [3.001, 4.612, 5.53], [0.183, 0.849, 16.531], [8.394, 4.509, 5.026], [8.338, 4.94, 8.275], [3.43, 1.327, 7.224], [1.965, 6.646, 8.51], [0.536, 7.417, 8.567], [7.119, 10.158, 11.302], [4.382, 4.26, 7.828], [9.472, 4.268, 9.196], [0.031, 8.687, 7.697], [7.431, 8.528, 7.272], [2.413, 9.594, 9.573], [2.814, 0.197, 12.12], [5.858, 9.426, 11.975], [0.649, 3.451, 5.947], [0.347, 5.81, 5.237], [7.093, 9.839, 9.699], [4.195, 2.248, 6.137], [9.213, 5.822, 5.552], [9.158, 5.789, 7.179], [3.412, 4.038, 12.017], [9.852, 1.128, 5.704], [6.402, 0.397, 16.935], [9.939, 9.476, 12.701], [8.248, 0.815, 5.876], [3.086, 7.684, 7.891], [8.273, 8.459, 5.857], [10.147, 2.132, 7.98], [2.189, 6.534, 11.52], [4.4, 3.335, 9.187], [3.798, 1.894, 8.697], [8.205, 2.209, 11.541], [3.336, 5.651, 12.288], [7.031, 6.912, 20.049], [9.103, 1.028, 20.709], [5.18, 9.864, 21.409], [2.993, 0.073, 16.429], [3.906, 2.722, 22.607], [5.379, 6.185, 21.097], [8.224, 1.977, 18.126], [10.03, 5.721, 18.896], [8.224, 7.427, 15.08], [5.273, 2.426, 15.536], [3.439, 7.66, 16.628], [10.218, 6.489, 15.791], [2.799, 7.748, 22.353], [8.057, 6.716, 17.152], [1.011, 4.398, 20.914], [5.273, 2.652, 21.067], [7.733, 0.985, 22.245], [0.342, 6.394, 20.896], [10.157, 3.971, 14.06], [9.376, 8.909, 16.264], [8.827, 0.107, 17.274], [2.559, 4.401, 22.216], [3.36, 9.702, 22.802], [8.869, 3.806, 20.438], [9.489, 7.885, 20.206], [10.441, 2.596, 21.174], [2.181, 4.192, 19.012], [5.978, 8.133, 21.898], [6.828, 5.972, 22.594], [3.765, 4.305, 20.571], [6.294, 4.37, 20.69], [1.99, 6.048, 14.607], [8.693, 9.506, 22.207], [1.105, 8.343, 21.444], [1.776, 0.841, 17.868], [10.266, 10.203, 18.699], [4.867, 9.619, 16.498], [9.626, 7.641, 18.025], [7.954, 7.607, 21.768], [2.9, 2.476, 18.351], [9.102, 2.655, 22.726], [8.395, 1.532, 15.562], [1.428, 2.731, 22.779], [1.53, 6.156, 22.658], [1.083, 0.739, 21.238], [4.913, 8.967, 18.492], [6.509, 7.604, 18.139], [6.159, 8.115, 16.228], [4.883, 9.998, 14.441], [10.19, 9.835, 20.645], [3.833, 7.775, 20.695], [2.333, 9.855, 19.055], [9.171, 3.918, 18.429], [6.117, 0.042, 22.984], [5.448, 5.641, 13.626], [7.956, 9.05, 18.412], [0.452, 2.863, 19.067], [5.959, 5.525, 11.649], [2.887, 8.017, 18.707], [0.208, 3.953, 12.091], [9.857, 8.114, 13.618], [7.865, 4.298, 22.092], [1.598, 2.623, 15.122], [6.396, 0.924, 20.68], [4.816, 6.226, 18.228], [4.959, 7.525, 13.58], [6.627, 2.737, 22.575], [9.258, 6.031, 22.104], [3.783, 0.926, 20.731], [3.984, 6.013, 22.616], [10.19, 1.83, 14.701], [2.658, 1.121, 22.377], [2.618, 5.147, 17.224], [1.125, 8.402, 15.297], [9.4, 2.158, 12.633], [10.268, 3.786, 16.693], [4.676, 5.396, 15.551], [7.277, 5.888, 14.289], [0.968, 4.788, 15.512], [7.377, 4.176, 17.375], [3.443, 1.478, 13.912], [1.079, 7.955, 17.654], [2.048, 6.321, 19.633], [0.756, 5.841, 11.858], [0.61, 2.882, 10.464], [6.711, 2.445, 16.718]]}, "structure_after_r2SCAN": {"cell_angstrom": [10.5, 10.5, 28.0], "elements": "O O O Si O O O Si Si Si O O O O Si O O O O O O O O O O Si Si O O O Si Si O Si O O Si O O O Si Si Si O Si O O Si O O O O O O O O Si O Si O O Si Si O Si O Si Si O Si O O O Hf O O Hf O O Hf O O O Hf O O Hf Hf Hf O O Hf Hf O O O Hf Hf O O O O O O O Hf O Hf Hf Hf O O O O O O O Hf O O Hf O O Hf O Hf O O O Hf Hf O Hf O O O O O O O O Hf Hf O Nd O O O O U O Nd O O O O U", "tags": "1001110110101101100000101001101011100010000010100111001000101100001101112212211111121222211122112122221221111212122211112211211111112121122221211111111111111", "positions_angstrom": [[6.818, 1.213, 11.668], [8.244, 7.063, 5.016], [1.873, 1.411, 6.835], [3.758, 5.97, 16.659], [4.4, 3.468, 12.985], [2.462, 6.23, 9.947], [1.326, 9.439, 7.104], [6.683, 4.634, 10.561], [9.867, 2.692, 9.403], [7.905, 9.722, 8.311], [5.854, 3.429, 9.822], [9.821, 8.393, 6.294], [3.388, 3.741, 10.4], [-0.092, -0.085, 13.803], [4.308, 3.884, 6.224], [2.375, 8.065, 11.842], [1.863, 3.422, 12.569], [9.495, 9.501, 8.641], [7.973, 9.884, 5.1], [5.726, 4.216, 5.501], [7.394, 2.097, 5.368], [3.8, 10.243, 7.329], [8.424, 9.725, 11.886], [7.485, 3.846, 7.417], [7.347, 5.58, 9.39], [7.238, 3.66, 5.804], [0.405, 1.994, 6.584], [0.378, 9.479, 11.399], [7.08, 8.809, 14.017], [1.698, 5.361, 7.571], [5.572, 8.906, 13.441], [2.68, 9.256, 7.952], [7.852, 3.81, 11.44], [2.001, 9.553, 11.182], [8.652, 1.812, 10.006], [7.784, 0.582, 7.43], [1.443, 4.853, 6.04], [3.001, 4.612, 5.53], [-0.067, 0.74, 16.407], [8.394, 4.509, 5.026], [8.338, 4.94, 8.275], [3.43, 1.327, 7.224], [1.965, 6.646, 8.51], [0.536, 7.417, 8.567], [7.003, 10.127, 11.25], [4.382, 4.26, 7.828], [9.462, 4.259, 9.224], [0.031, 8.687, 7.697], [7.431, 8.528, 7.272], [2.369, 9.587, 9.568], [2.656, 0.191, 12.098], [5.722, 9.402, 11.894], [0.649, 3.451, 5.947], [0.347, 5.81, 5.237], [7.028, 9.815, 9.656], [4.195, 2.248, 6.137], [9.213, 5.822, 5.552], [9.158, 5.789, 7.179], [3.269, 4.002, 11.976], [9.852, 1.128, 5.704], [6.131, 0.268, 16.838], [9.814, 9.389, 12.621], [8.248, 0.815, 5.876], [3.086, 7.684, 7.891], [8.273, 8.459, 5.857], [10.147, 2.132, 7.98], [2.115, 6.527, 11.489], [4.368, 3.336, 9.18], [3.798, 1.894, 8.697], [8.095, 2.174, 11.485], [3.229, 5.616, 12.283], [6.776, 6.732, 19.87], [8.851, 0.831, 20.536], [4.928, 9.668, 21.236], [2.628, -0.134, 16.246], [3.654, 2.525, 22.434], [5.127, 5.989, 20.924], [7.978, 1.822, 18.002], [9.817, 5.517, 18.732], [8.057, 7.349, 14.907], [4.996, 2.284, 15.453], [3.199, 7.554, 16.495], [10.03, 6.372, 15.744], [2.547, 7.551, 22.18], [7.798, 6.603, 16.965], [0.759, 4.201, 20.741], [5.021, 2.455, 20.894], [7.481, 0.789, 22.072], [0.089, 6.198, 20.724], [9.967, 3.971, 13.94], [9.202, 8.774, 16.14], [8.629, -0.053, 17.153], [2.307, 4.204, 22.043], [3.108, 9.506, 22.629], [8.622, 3.62, 20.255], [9.25, 7.691, 20.019], [10.188, 2.4, 21.001], [1.934, 4.024, 18.851], [5.726, 7.937, 21.726], [6.576, 5.776, 22.421], [3.513, 4.108, 20.398], [6.041, 4.174, 20.517], [1.767, 6.076, 14.526], [8.441, 9.31, 22.034], [0.852, 8.146, 21.271], [1.503, 0.689, 17.764], [10.079, 10.101, 18.55], [4.552, 9.477, 16.365], [9.408, 7.417, 17.848], [7.702, 7.41, 21.595], [2.679, 2.322, 18.187], [8.85, 2.458, 22.553], [8.143, 1.437, 15.437], [1.176, 2.534, 22.606], [1.277, 5.96, 22.485], [0.831, 0.542, 21.065], [4.69, 8.857, 18.388], [6.274, 7.51, 17.989], [5.856, 8.016, 16.104], [4.679, 9.967, 14.349], [9.938, 9.639, 20.472], [3.58, 7.578, 20.522], [2.122, 9.703, 18.914], [8.966, 3.733, 18.245], [5.864, -0.154, 22.812], [5.266, 5.608, 13.52], [7.768, 8.902, 18.273], [0.218, 2.642, 18.901], [5.842, 5.486, 11.578], [2.645, 7.861, 18.586], [0.041, 3.98, 11.974], [9.698, 8.012, 13.521], [7.613, 4.102, 21.919], [1.389, 2.508, 14.976], [6.144, 0.727, 20.507], [4.565, 6.124, 18.097], [4.805, 7.497, 13.476], [6.374, 2.541, 22.402], [9.006, 5.834, 21.931], [3.53, 0.729, 20.558], [3.732, 5.817, 22.443], [9.986, 1.737, 14.598], [2.406, 0.925, 22.204], [2.406, 5.019, 17.07], [0.907, 8.354, 15.247], [9.276, 2.067, 12.584], [10.122, 3.656, 16.552], [4.474, 5.303, 15.422], [7.107, 5.827, 14.145], [0.791, 4.719, 15.363], [7.221, 4.006, 17.12], [3.235, 1.468, 13.859], [0.852, 7.811, 17.556], [1.806, 6.128, 19.493], [0.666, 5.838, 11.762], [0.528, 2.783, 10.478], [6.474, 2.262, 16.594]]}, "notes_on_the_results": {"known_limit": "Where our DFT code holds a lanthanide's 4f shell in the core, it uses pslibrary's PAW files with an added f projector. That projector was set by agreement with VASP, so a repeat in VASP isn't wholly independent. "}, "run_times": ["melt and quench of 2 cells with the learned potential PET-MAD, 64 runs (157 atoms): 1,991 to 5,179 s each on 4 vCPUs (AMD EPYC, Intel Xeon).", "r²SCAN relaxation in our DFT code, 126 runs (157 atoms): 367 to 2,082 s each on 16 vCPUs (AMD EPYC, Intel Xeon).", "HSE06 single point in our DFT code, 4 runs (157 atoms): 545 to 947 s each on 16 vCPUs (AMD EPYC)."]}